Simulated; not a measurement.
{"series": "Molecular crystals with Si bonded to C, O, and no metal", "what_changes": "the molecule", "about": "These values are gathered from the members' own records, and the series may have further members that aren't given here. A pair of members is compared in the methods that have both. The methods disagree on it if two put it in opposite orders, each by more than any stated margin, and it's otherwise too close to tell if one is within that margin. Signs are counted likewise. A percentage is null where the mean size is within the margin. Agreement between methods doesn't show that they're right.", "quantities": [{"quantity": "the static energy of sublimation, in kJ/mol", "methods_and_checks": ["Plane-wave PAW DFT in VASP 6.6.1, at 520 eV, without spin–orbit coupling. rev-vdW-DF2 relaxed the crystal, with its cell and in its starting symmetry unless a mode at Γ proved clearly unstable, and the free molecule. r²SCAN-D4, r²SCAN+rVV10 and, in all but the dearest crystals, PBE0-D4 are single points on those structures. The compound is taken to stay this crystal and to evaporate whole: melting, other crystal forms, the loss of a ligand and decomposition weren't calculated, so a value doesn't show that it can be sublimed. In a check against measurements, rev-vdW-DF2 met our marks for enthalpies and temperatures, but missed our mark for changes between like compounds. They're mostly halides, carbonyls, cyclopentadienyls and β-diketonates, with no amide or alkoxide. Some vibrations, single points and gases' shapes were redone after its first scores. On 69 measured crystals the enthalpy's mean error was 13% in rev-vdW-DF2, 13% in r²SCAN-D4, 19% in r²SCAN+rVV10 and 11% in PBE0-D4, with biases of +8%, +3%, +17% and +3%. Part of that is the measurements', as two of one compound differ by 13% on average, in the 39 that have several. In rev-vdW-DF2 the change between 92 like pairs was off by 14 kJ/mol (81% of its mean size), with the right sign in 40 of the 53 changes of 10 kJ/mol or more. On 29, the kelvins at which a measured pressure is reached were off by 8%, 12%, 8% and 12%, in that order of methods, and the pressures by a mean 1.0, 1.6, 1.0 and 1.7 powers of ten. For the 16 metal-organics, hypothetical packings included, log10 of the calculated pressure over the measured one averaged +1.2, +1.9, +0.1 and +2.4, and 9 M(acac)3's entropies of sublimation were 12 to 20% too high, which r²SCAN+rVV10's high enthalpies offset. Hypothetical packings were off by 24% in 25 enthalpies and 15% in 6 temperatures, in rev-vdW-DF2. The worst temperature, ZrBr4's, was off by -44%."], "members": [{"member": "C8H20O2Si (CC(C)(C)[Si](O)(O)C(C)(C)C) in C2/c, COD 2012842", "rev-vdW-DF2": 115.2, "r²SCAN-D4": 108.5, "r²SCAN+rVV10": 118.9, "PBE0-D4": 102.6}, {"member": "C24H54O3Si3 (CC(C)(C)[Si]1(C(C)(C)C)O[Si](C(C)(C)C)(C(C)(C)C)O[Si](C(C)(C)C)(C(C)(C)C)O1) in R-3c, COD 2103123", "rev-vdW-DF2": 152.8, "r²SCAN-D4": 133.8, "r²SCAN+rVV10": 158.5, "PBE0-D4": 119.7}, {"member": "C8H24O12Si8 (C[Si]12O[Si]3(C)O[Si]4(C)O[Si](C)(O1)O[Si]1(C)O[Si](C)(O2)O[Si](C)(O3)O[Si](C)(O4)O1) in R-3, COD 1513806", "rev-vdW-DF2": 150.7, "r²SCAN-D4": 147.4, "r²SCAN+rVV10": 154.6, "PBE0-D4": 157.3}, {"member": "C10H30O11Si8 (C[Si]1(C)O[Si]2(C)O[Si]3(C)O[Si](C)(C)O[Si]4(C)O[Si](C)(O2)O[Si](C)(O1)O[Si](C)(O3)O4) in Pnna, COD 2208386", "rev-vdW-DF2": 153.9, "r²SCAN-D4": 145.0, "r²SCAN+rVV10": 155.7, "PBE0-D4": 153.6}], "agreement": {"margin": 2.0, "all methods": {"on_each_member's_sign": {"agree": 4, "disagree": 0}, "on_each_pair's_order": {"agree": 3, "disagree": 3}}, "r²SCAN-D4 against rev-vdW-DF2": {"on_each_member's_sign": {"agree": 4, "disagree": 0}, "on_each_pair's_order": {"agree": 3, "disagree": 2, "too_close_to_tell": 1}, "mean_difference": -9.47, "mean_absolute_difference_as_percent_of_the_mean_size": 6.6, "mean_absolute_difference_in_changes_between_members_as_percent_of_their_mean_size": 41.7}, "r²SCAN+rVV10 against rev-vdW-DF2": {"on_each_member's_sign": {"agree": 4, "disagree": 0}, "on_each_pair's_order": {"agree": 4, "disagree": 0, "too_close_to_tell": 2}, "mean_difference": 3.77, "mean_absolute_difference_as_percent_of_the_mean_size": 2.6, "mean_absolute_difference_in_changes_between_members_as_percent_of_their_mean_size": 10.1}, "PBE0-D4 against rev-vdW-DF2": {"on_each_member's_sign": {"agree": 4, "disagree": 0}, "on_each_pair's_order": {"agree": 3, "disagree": 2, "too_close_to_tell": 1}, "mean_difference": -9.85, "mean_absolute_difference_as_percent_of_the_mean_size": 9.2, "mean_absolute_difference_in_changes_between_members_as_percent_of_their_mean_size": 111.2}}}]}